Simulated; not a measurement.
{"formula": "Ca3Pd2Ga7", "space_group": "R-3m", "property": "orbital make-up of the electronic states", "method": {"name": "r²SCAN, with Löwdin's projections of the states", "program": "our DFT code", "known_error": "In our tests on 61 crystals, our DFT code and VASP agreed within 0.05 eV on a centre and 1 point on a share nine times in ten, but another choice of orbitals often changes a share by 10 to 60% of itself, and typically moves a centre by 0.1 eV, or by 0.3 for an early metal's d and 0.7 for a metal's p."}, "notes": ["Our DFT code projects the states on free atoms' orbitals, made orthogonal by Löwdin's method, and our own script averages over energy, so counts and shares are approximate.", "A shell's centre is the mean energy of the middle 80% of its filled states, over all its element's atoms, and its marks are the means around their 10% and 90% points. Its count includes its share of the bonds, so a formally empty shell has one too.", "Energies are from the Fermi level, and states are counted down to −12 eV, or −17 for Ga 4s and Ga 4p. A shell may have gaps between its marks, so its centre is a mean and needn't be a level. Weight in a distant band can pull a mark far out, and the centre too.", "Densities of states are of both spins, and are converged to about 5%, except beside narrow peaks and in dips. Those at the Fermi level are averaged over about 0.1 eV, so beside a steep edge they take in its tail.", "The rest of the states lies in shells that aren't named, such as most elements' outer s, or in no orbital, as between the atoms. Most metals' empty p shells aren't projected on, so their neighbours' counts and shares take in part of that weight.", "The empty d shell of Ca is projected on for the shares, and not for the counts.", "The d shell of Ca is wide enough to take in part of the neighbours' states, so its weight at the Fermi level can be too high."], "values": {"filled_shells": {"Pd 4d": {"electrons_per_atom": 9.4, "centre_eV": -3.31, "lower_mark_eV": -4.8, "upper_mark_eV": -1.7}, "Ga 4s": {"electrons_per_atom": 1.2, "centre_eV": -6.39, "lower_mark_eV": -9.6, "upper_mark_eV": -1.8}, "Ga 4p": {"electrons_per_atom": 2.4, "centre_eV": -3.14, "lower_mark_eV": -7.8, "upper_mark_eV": -0.5}}, "states_at_the_fermi_level_per_eV_per_atom": 0.46, "mean_states_per_eV_per_atom_in_ranges_from_the_fermi_level": {"−1.5 to 0 eV": 0.47, "−0.3 to 0 eV": 0.46, "0 to 0.3 eV": 0.4, "0 to 1.5 eV": 0.31}, "shares_at_the_fermi_level_percent": {"Ga 4p": 53, "Ca 3d": 23, "Ga 4s": 10, "Pd 4d": 8, "the rest": 6}, "states_at_the_fermi_level_per_eV_per_atom_of_its_element": {"Ca 3d": 0.42, "Pd 4d": 0.23, "Ga 4s": 0.076, "Ga 4p": 0.41}}, "structure": {"cell": {"a": 5.525, "c": 25.918}, "sites": [["Ca", "3a", 0, 0, 0], ["Ca", "6c", 0, 0, 0.144], ["Pd", "6c", 0, 0, 0.3377], ["Ga", "3b", 0, 0, 0.5], ["Ga", "18h", 0.1613, 0.8387, 0.2534]], "relaxed_in": "r²SCAN", "starting_structure": "a calculated one from the Alexandria database"}, "ground_state": {"method": "r²SCAN", "program": "our DFT code", "energy_above_hull_meV_per_atom": 78, "magnetic_order": "none"}, "notes_on_the_results": {"notes": ["Within 1.5 eV of the Fermi level the density of states, per eV and atom and averaged over about 0.1 eV, is highest (0.60) at −1.20 eV. Within 1.5 eV of the Fermi level it is lowest (0.21) at +1.40 eV."]}, "run_times": {"this_property": ["Our DFT code, r²SCAN single point with density of states, 2 runs (12 atoms, 8×8×8 k-mesh, 14×14×14 k-mesh for the density of states): 32 to 34 s each on 16 vCPUs (AMD EPYC).", "Of these, the runs added for the analysis of the shells (methods run: r²SCAN) used 9.1 vCPU-minutes.", "Of these, the runs added for the analysis of the Fermi level (methods run: r²SCAN) used 8.5 vCPU-minutes.", "A calculation may also rest on runs that weren't added for it."]}}